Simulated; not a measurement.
{"formula": "PdSCl2", "space_group": "P-1", "property": "refractive index and optical absorption", "method": {"name": "r²SCAN+rVV10 by independent particles, moved to HSE06's gap, without excitons, local fields, phonons or spin–orbit coupling", "program": "dft", "known_error": "In our tests on 54 crystals with direct gaps over 1.2 eV, it missed the refractive index measured below the gap by 3% on average, while Abbe numbers were about a quarter too high, and absorption near the edge was often only half the measured."}, "notes": ["Local fields would lower the index and the absorption most for light polarised perpendicular to its chains.", "If this gap lies between the filled and the empty d levels of Pd, excitations within that shell can absorb light far below it.", "The onsets share the error of HSE06's gap. We have no test on such crystals, and in our tests on nine compounds of Pd, Pt or Ir without moments, none an oxide, fluoride or chloride, HSE06 missed the measured gap by 0.3 eV on average, either way.", "Coordinates of k are in the reciprocal axes of the conventional cell.", "The remaining notes are on the crystal's structure and ground state.", "In our tests on compounds of Rh, Ir, Pd, Pt or Au with oxygen or a halogen, the gap in r²SCAN+rVV10 was typically 30 to 50% narrower than HSE06's, which may itself be too wide."], "values": {"refractive_index_at_long_wavelengths": 2.44, "electronic_permittivity": 5.95, "refractive_index_at_589_nm": 2.68, "refractive_index_at_589_nm_by_polarisation": {"at 24° from a": 2.4, "at 36° from b": 2.73, "nearly perpendicular to the ab plane": 2.89}, "birefringence_at_long_wavelengths": 0.4, "birefringence_at_589_nm": 0.497, "abbe_number": null, "onset_of_direct_absorption_at_1_per_μm_eV": 2.63, "onset_above_band_gap_eV": 0.07, "onset_of_direct_absorption_at_10_per_μm_eV": 2.84, "direct_absorption_at_589_nm_per_μm": 0, "efficiency_of_an_ideal_solar_cell_0.5_μm_thick_by_direct_absorption_percent": 9.8}, "structure": {"cell": {"a": 3.979, "b": 6.421, "c": 7.63, "alpha": 69.77, "beta": 79.67, "gamma": 78.66}, "sites": [["Pd", "2i", 0.2542, 0.2553, -0.0001], ["S", "2i", 0.1274, 0.4838, 0.1798], ["Cl", "2i", 0.1556, 0.693, 0.5803], ["Cl", "2i", 0.3871, 0.0348, 0.7935]], "relaxed_in": "r²SCAN+rVV10", "starting_structure": "a calculated one, made by putting other elements into a structure from the Materials Project or the Crystallography Open Database and relaxing it with the learned potential PET-OMat"}, "ground_state": {"method": "r²SCAN+rVV10", "program": "dft", "energy_above_hull_meV_per_atom": 14, "magnetic_order": "none"}, "notes_on_the_results": {"notes": ["Every transition is moved up by 1.00 eV, which makes the least direct gap 2.62 eV, as in HSE06. The band gap in HSE06 is 2.55 eV, and without phonons nothing is absorbed between the two.", "The transition across r²SCAN+rVV10's least direct gap, at a point near k = (0.19, −0.28, 0.16), is weak: its Kane energy 2|p|²/m is 0.20 eV, as a mean over polarisations. The first transition at that point whose mean Kane energy is 1 eV or more lies 1.21 eV higher.", "Some polarisation reaches 1 per μm at 2.62 eV, and at 2.72 eV all of them do, a spread of 0.11 eV. The first polarisation lies at 22° from c and the last at 45° from a, 79° apart.", "Up to 10 eV, the mean ε₂, smoothed by 0.1 eV, has a peak of 9.8 at 4.2 eV.", "The mean index rises by 0.3238 from 656 to 486 nm, for an Abbe number of 5.2, which doesn't count, since the crystal absorbs at or near those wavelengths.", "Sunlight (AM1.5G) offers 5.6 mA/cm² above the band gap of 2.55 eV, of which a film 500 nm thick on a mirror, with no reflection at its front, absorbs 4.7 by direct transitions. With only the radiative loss of a perfect absorber with that gap, a film's efficiency would be 9.8%."]}, "run_times": {"this_property": ["HSE06 single point with band energies (8 atoms, 64 k-points, bands at 7 k-points): 28 s on 16 vCPUs (Intel Xeon).", "r²SCAN+rVV10 single point with independent-particle optics (8 atoms, 105 k-points, 82 bands, k·p interpolation between the k-points): 38 s on 4 vCPUs (Intel Xeon).", "r²SCAN+rVV10 single point with independent-particle optics (8 atoms, 105 k-points, 1 k-point for the optics, 24 empty bands): 24 s on 4 vCPUs (Intel Xeon).", "Together these used 12 vCPU-minutes."]}}